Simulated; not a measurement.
{"formula": "LuPd2Si", "space_group": "Pnma", "property": "optical response and colour of a metal", "method": {"name": "r²SCAN", "program": "dft", "known_error": "In our tests on 21 metals, its reflectance near 633 nm missed the measured one by 4 percentage points in the median, but by 19 to 28 in copper, TiN and AuAl₂, and in an earlier test by 38 in VN."}, "notes": ["The spectrum is that of independent particles, without local fields or spin–orbit coupling. The free electrons' damping isn't calculated, but taken as 0.1 eV. The transitions between bands are smeared by 0.1 eV, and their lifetimes, which would smooth peaks and dips, are left out.", "A reflectance is a flat surface's at normal incidence, and the colour is that of its mirror reflection in daylight. They and ε are means over polarisations. The film is free-standing and has that mean ε, and the sunlight is AM1.5G. The sphere is far smaller than the wavelength, and a value for a range is a mean over photon energy.", "The lowest plasmon is taken as the first energy at which ε₁ rises through zero with an ε₂ under 2, or under 5 if that zero is sharp. The strongest peak of energy loss can lie far higher. Over 8 eV ε₁ often grazes zero, so the plasmon can be many eV wide, and another zero could have counted. Its energy hasn't been tested against measurement."], "structure": {"cell": {"a": 7.158, "b": 6.956, "c": 5.424}, "sites": [["Lu", "4c", 0.0261, 0.25, 0.1393], ["Pd", "8d", 0.1795, 0.0518, 0.5939], ["Si", "4c", 0.3784, 0.25, 0.862]], "relaxed_in": "r²SCAN", "starting_structure": "a calculated one from the Materials Project"}, "values": {"unscreened_plasma_energy_of_free_electrons_eV": 2.69, "least_unscreened_plasma_energy_over_polarisations_eV": 2.24, "polarisation_of_plasmon_and_onset": "along b", "lowest_plasmon_eV": 16.1, "interband_onset_eV": null, "reflectance_percent": {"450 nm": 48, "550 nm": 52, "633 nm": 52, "650 nm": 51}, "permittivity_at_633_nm": {"ε1": 4.0, "ε2": 21}, "interband_ε2": {"0.5 eV": 44, "0.75 eV": 35, "1 eV": 27, "1.25 eV": 27, "1.5 eV": 26, "2 eV": 22, "3 eV": 11, "5 eV": 6.8}, "colour_CIELAB": {"L*": 77, "a*": 0, "b*": 4, "C*": 4}, "sunlight_absorbed_by_an_opaque_piece_percent": 47, "daylight_through_a_10_nm_film_percent": 25, "width_of_hyperbolic_range_eV": 0.0, "absorption_of_a_small_sphere_in_water_um2_per_um3": {"400 to 700 nm": 17, "700 to 1350 nm": 5.1}, "mean_interband_ε2_from_800_to_2500_nm": 31}, "ground_state": {"method": "r²SCAN", "program": "dft", "energy_above_hull_meV_per_atom": 0, "magnetic_order": "none"}, "notes_on_the_results": {"notes": ["The free electrons' plasma energy is 2.69 eV (2.4 along a, 3.3 along b and 2.2 along c). The plasmon is given for light polarised along b, where the crystal conducts best. That polarisation's ε₁ first rises through zero at 0.80 eV, but with an ε₂ of 32 that is too damped to count as a plasmon. The lowest zero that is sharp, or has little loss, is the plasmon at 16.10 eV.", "For light polarised along b, the ε₂ of the transitions between bands is already over 1 at 0.3 eV, the lowest energy that is looked at, so no onset is given. A clear window, in which it stays under 1 just above the plasmon, is looked for only where the plasmon lies under 5 eV.", "At 633 nm, depending on the polarisation, it reflects 58% along a, 50% along b and 48% along c, a contrast of 10 points.", "The absorption of a small sphere of it in water has no strong, clear peak between 0.5 and 5 eV, but rises to 53 μm² per μm³ by 5 eV. The sphere's plasmon needs ε₁ near −3.5 and a small ε₂.", "From 2.07 eV to 4.60 eV, ε₁ is negative for one polarisation and positive for another, and that is the widest of several such stretches. But to count as hyperbolic it has to be larger in size than ε₂ in both, and no such range is 0.05 eV wide. Within that stretch it comes nearest at 4.32 eV, where ε is 0.60 + 8.7i along a, −1.5 + 7.3i along b and 2.2 + 9.3i along c."]}, "run_times": {"this_property": ["r²SCAN single point with independent-particle optics (16 atoms, 240 k-points, 120-point k-mesh for the optics, 272 bands, k·p interpolation between the k-points): 75 s on 16 vCPUs (AMD EPYC)."]}}